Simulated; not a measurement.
{"formula": "Mn2SnCl6", "space_group": "P-31m", "property": "band gap and magnetic moments under pressure", "method": {"name": "r²SCAN+U+rVV10 (U = 1.7 eV on Mn), from cells of slightly less and more volume with the shape and atoms relaxed, at 0 K", "program": "dft", "known_error": "In our tests of r²SCAN on nine mostly stiff crystals without moments, the gap's dE/d ln V was on average 1.0 eV from the measured one and its dE/dP 7 meV per GPa, though a soft crystal's error per GPa can be many times that, and those tests say nothing of a magnet's slopes."}, "notes": ["The slopes leave out spin–orbit coupling, which can change them.", "The remaining notes are on the crystal's structure and ground state.", "In our tests on five chlorides and bromides, the gap in r²SCAN with a U was up to 1.5 eV too narrow.", "With spin–orbit coupling a gap in r²SCAN+U+rVV10 is usually too narrow, so it needn't be nearer the real one than the gap without.", "r²SCAN+U+rVV10 can choose the wrong magnetic order, or give one to a crystal that really has none."], "caution": "Some of these results are doubtful; see the notes after them.", "values": {"gap_slope_with_pressure_meV_per_GPa": -17.4, "gap_slope_with_log_volume_eV": 0.71, "least_direct_gap_slope_with_log_volume_eV": 0.72, "log_moment_slope_with_log_volume": 0.02, "hydrostatic_bulk_modulus_GPa": 40.9}, "structure": {"cell": {"a": 6.511, "c": 6.088}, "sites": [["Mn", "2c", "1/3", "2/3", 0], ["Sn", "1b", 0, 0, 0.5], ["Cl", "6k", 0.3598, 0, 0.2351]], "relaxed_in": "r²SCAN+U+rVV10 (U = 1.7 eV on Mn)", "starting_structure": "a calculated one from the Alexandria database"}, "ground_state": {"method": "r²SCAN+U+rVV10", "program": "dft", "energy_above_hull_meV_per_atom": 22, "band_gap_eV": 3.48, "band_gap_with_spin_orbit_eV": 3.3, "magnetic_order": "antiferromagnetic"}, "notes_on_the_results": {"notes": ["With 2% less and more volume (steps of 0.02 in ln V), and the shape and atoms relaxed, in the same magnetic order, the pressure changes by +0.86 and −0.78 GPa, which is a bulk modulus of 40.9 GPa. Each 1% of volume changes a by 0.23% and c by 0.53%.", "The r²SCAN+U+rVV10 gap changes by −18 meV when squeezed and by +10 meV when stretched, so dE/d ln V is 0.71 eV and dE/dP is −17.4 meV per GPa. The two sides differ, so that slope is rough.", "The gap stays direct, so the least direct gap has nearly the same slope.", "The integral of the spin density's size, which is 1.11 μB per atom, changes by −0.04% when squeezed and by +0.04% when stretched, so d ln m/d ln V is 0.02.", "A slope of under 1 eV in the volume is within the method's error, so even its sign is unsure."]}, "run_times": {"this_property": ["r²SCAN+U+rVV10 relaxation in a fixed cell, 5 runs (18 atoms, 108 k-points, spin-polarised): from 7 s (2 steps) to 20 s (4 steps) on 16 vCPUs, summing to 76 s.", "r²SCAN+U+rVV10 single point with band energies, 3 runs (18 atoms, 108 k-points, bands at 22 k-points, spin-polarised): 8 to 14 s each on 16 vCPUs, summing to 30 s.", "Together these used 28 vCPU-minutes."]}}